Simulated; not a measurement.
{"material": "an amorphous solid of 25.0% Na₂O, 75.0% SiO₂ by moles", "nominal_atomic_percent": {"Na": 16.67, "O": 58.33, "Si": 25.0}, "how_its_cells_were_made": "The learned potential PET-MAD-S 1.6 cooled 6 melts of about 96 atoms (starting temperature 3500 to 4200 K) at 77 to 93 K/ps, with its pressure corrected to DFT's, to 45% of their starting temperature, and then to 300 K in a few ps. VASP, in r²SCAN+rVV10 without spin, then relaxed each glass's atoms and volume at 0 K. Springs kept the hot anions from pairing. So fast a quench leaves more disorder than a real glass has, and the composition may really crystallise or unmix.", "cell": "Number 6 of 6. One cell's values scatter about the glass's.", "atoms_in_the_cell": {"Na": 16, "O": 56, "Si": 24}, "structure": {"method": "A learned potential's quench, last relaxed in r²SCAN+rVV10 by our DFT code.", "cubic_cell_side_angstrom": 11.304, "positions_angstrom": {"Na": [[1.7, 2.28, 5.03], [1.13, 8.6, 10.69], [2.42, 6.27, 8.95], [10.15, 2.24, 2.53], [11.06, 8.85, 7.3], [8.89, 10.33, 0.64], [10.72, 1.61, 7.45], [5.24, 7.2, 9.42], [0.43, 5.07, 6.14], [2.94, 10.39, 3.42], [4.55, 2.4, 10.3], [6.07, 10.1, 3.56], [0.03, 0.66, 0.03], [4.89, 0.77, 6.34], [11.16, 4.68, 1.1], [5.48, 7.5, 6.19]], "O": [[8.06, 6.71, 6.72], [0.27, 10.99, 6.07], [9.21, 11.04, 5.07], [4.41, 8.69, 4.02], [9.12, 7.66, 8.91], [2.83, 2.16, 3.12], [6.07, 5.57, 1.81], [3.12, 7.41, 10.7], [2.62, 10.54, 10.14], [9.24, 1.36, 0.36], [2.84, 0.35, 5.47], [2.47, 6.81, 4.38], [7.94, 6.63, 0.39], [9.98, 5.67, 10.46], [5.1, 3.66, 3.31], [0.82, 2.65, 1.2], [9.52, 4.85, 5.41], [8.01, 2.58, 9.5], [6.52, 8.29, 8.13], [3.65, 2.85, 1.03], [0.42, 7.21, 9.07], [3.12, 3.93, 8.94], [5.51, 7.73, 0.38], [4.54, 5.82, 7.66], [2.38, 0.5, 1.13], [11.3, 9.78, 0.95], [5.0, 6.12, 4.16], [2.87, 1.34, 8.56], [7.35, 4.82, 4.0], [0.18, 7.26, 5.69], [7.09, 7.95, 2.46], [3.6, 7.02, 2.05], [1.94, 9.19, 5.25], [6.9, 10.72, 1.45], [5.22, 1.17, 2.43], [0.67, 8.29, 3.16], [6.66, 10.92, 5.85], [4.76, 0.27, 11.3], [9.46, 9.1, 2.63], [11.3, 10.81, 3.41], [8.7, 9.35, 7.01], [6.63, 1.96, 0.33], [2.14, 10.23, 7.66], [0.42, 0.4, 9.14], [1.16, 3.04, 7.16], [3.85, 3.15, 6.81], [5.7, 3.51, 8.61], [10.08, 5.44, 7.87], [9.81, 4.39, 2.79], [10.86, 1.8, 4.65], [7.77, 8.89, 4.67], [8.42, 3.92, 0.37], [7.46, 5.18, 9.6], [9.09, 6.76, 3.7], [7.9, 4.07, 7.27], [3.54, 9.45, 1.07]], "Si": [[11.06, 9.47, 2.48], [4.33, 2.52, 2.53], [8.45, 5.34, 10.9], [6.64, 6.99, 1.27], [8.0, 8.04, 7.75], [1.91, 0.01, 8.87], [7.29, 3.8, 8.73], [2.22, 2.09, 1.55], [8.98, 5.14, 3.87], [8.86, 5.31, 6.79], [3.35, 10.82, 0.24], [1.21, 7.84, 4.67], [5.91, 5.06, 3.35], [8.16, 2.37, 11.16], [3.88, 7.86, 0.69], [2.55, 2.78, 7.84], [10.3, 6.54, 9.07], [8.02, 10.15, 5.72], [1.88, 10.57, 6.08], [3.87, 7.25, 3.66], [10.71, 0.24, 4.77], [4.42, 4.29, 7.9], [6.0, 0.62, 1.06], [8.41, 8.16, 3.4]]}}, "density": {"method": "The volume that VASP's r²SCAN+rVV10 gave after the learned potential's quench.", "known_error": "It was 4% from the measured density (root mean square) in 45 oxide glasses and dense films.", "g_per_cm3": 2.23}, "thermal_conductivity": {"method": "Calculated by the harmonic theory of Allen and Feldman, in r²SCAN+rVV10 without spin, by our plane-wave PAW DFT code. That relaxed the cell's atoms again at its volume, to 0.003 eV/Å, and found its force constants by perturbation theory, at 500 eV and Γ. They were interpolated to 4×4×4 wavevectors, with the long-ranged forces of the Born charges. A mode's diffusivity sums its couplings to the others by the heat flux, and we gave that sum's delta function a Gaussian's standard deviation of 1.3 meV, which is four spacings of the lower half of the modes. The modes have Bose–Einstein statistics, and the structure is frozen at every temperature. Anharmonicity, the long free paths of sound waves, any electrons' heat and a film's interfaces are left out.", "known_error": "It usually reads low, and it failed its check on films. For about 55 bulk oxide glasses at room temperature, it gave a median 0.8 of the measured value, and 0.65 to 1.1 for eight in ten. About a quarter of those were measured as diffusivities, which we multiplied by our own heat capacities. For 19 oxide and nitride films the median was 0.8 too, but that range was 0.5 to 1.6, and it predicted the changes between one laboratory's films no better than assuming none. In–Zn and In–Ga–Zn oxides read 0.45 to 0.75, and no oxide of Hf or Zr could be checked. Other temperatures are nearly unchecked, and the cold values can be much lower still, as Si₃N₄'s was at 100 K.", "at_300_k_w_per_m_k": 0.626, "along_x_y_and_z_at_300_k_w_per_m_k": [0.644, 0.609, 0.625], "by_temperature_w_per_m_k": {"100 K": 0.352, "150 K": 0.463, "200 K": 0.536, "250 K": 0.587, "300 K": 0.626, "400 K": 0.68, "500 K": 0.714, "600 K": 0.737}}, "dielectric_response": {"method": "Perturbation theory in r²SCAN+rVV10 by our DFT code, on a shifted 2×2×2 mesh, with the ions' part from the harmonic modes at Γ. One soft mode can dominate that part in a cell.", "known_error": "These weren't themselves checked against measurements. In 356 oxide cells both constants were a median 2% above those of a method in VASP, whose static constant erred by about 25% against measured oxides. That one was 1.6 to 1.8 times too high for five of nine films with much La or Zr, and only 0.4 to 0.6 of the four highest measured constants, those of Nb₂O₅, SrTa₂O₆, LaLuO₃ and a bismuth borate.", "electronic_dielectric_constant": 2.13, "static_dielectric_constant": 4.9, "mean_born_charges_e": {"Na": 1.06, "O": -1.55, "Si": 2.91}}, "run_times": ["r²SCAN+rVV10 relaxation, perturbation theory with a field and Allen–Feldman sums in our DFT code (96 atoms): 418 s on 16 vCPUs (AMD EPYC)."]}